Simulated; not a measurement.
{"formula": "Rb2Hg2PdCl8", "space_group": "C2/m", "property": "Seebeck coefficient against doping and temperature", "of": {"carriers": "electrons"}, "method": {"name": "Boltzmann equation at a constant relaxation time, on r²SCAN's bands with spin–orbit coupling and without rVV10", "program": "The DFT code and BoltzTraP2 26.3.1", "known_error": "In our only tests with gaps over 1 eV in r²SCAN, on three oxides and TiCoSb, whose gaps reach 2.2 eV, it fell short of all 14 measured coefficients, typically by a third. Our checks add no k-points between the lines that a note describes, so a value can occasionally be off by several times what they show, above all where many bands cross near an edge, as in a supercell."}, "notes": ["Each mass is that of one parabolic band with as many electrons and the same conductivity or Seebeck coefficient.", "While one sign of carrier conducts, the coefficient depends on how the relaxation time changes with energy, and not on its length. The second set of values has scattering in proportion to the density of states, which in doped crystals missed measurements by more, nearly always falling short, and sometimes had the wrong sign.", "The highest power factor is sought among the dopings of 10¹⁷ to 10²¹ per cm³ that give the coefficient the carriers' own sign, and leave the Fermi level within 0.5 eV of the gap.", "Doping only moves the Fermi level in the static crystal's bands, which is crude at 10²¹ per cm³. Phonon drag and polarons are left out, and whether the crystal can be so doped or so heated isn't calculated.", "The remaining notes are on the crystal's structure and ground state.", "In our tests on compounds of Rh, Ir, Pd, Pt or Au with oxygen or a halogen, the gap in r²SCAN+rVV10 was typically 30 to 50% narrower than HSE06's, which may itself be too wide."], "caution": "Some of these results are doubtful; see the notes after them.", "structure": {"cell": {"a": 11.426, "b": 6.698, "c": 9.665, "beta": 109.36}, "sites": [["Rb", "4i", 0.3969, 0, 0.172], ["Hg", "4i", 0.1335, 0, 0.4015], ["Pd", "2a", 0, 0, 0], ["Cl", "4i", 0.0844, 0, 0.6937], ["Cl", "4i", 0.3503, 0, 0.5051], ["Cl", "8j", 0.1341, 0.2412, 0.1361]], "relaxed_in": "r²SCAN+rVV10", "starting_structure": "a calculated one from the Materials Project"}, "values": {"net_doping_per_cm3": [1e+18, 1e+19, 1e+20, 1e+21], "seebeck_coefficient_microvolt_per_K": {"300 K": [-700, -501, -302, -92], "600 K": [-730, -532, -332, -122], "900 K": [-743, -544, -345, -134]}, "seebeck_coefficient_with_scattering_by_density_of_states_microvolt_per_K": {"300 K": [-733, -535, -336, -124], "600 K": [-761, -562, -362, -148], "900 K": [-767, -568, -368, -155]}, "seebeck_coefficient_by_axis_microvolt_per_K": {"best conducting": {"300 K": [-704, -506, -306, -94], "600 K": [-732, -534, -334, -123], "900 K": [-744, -546, -346, -135]}, "second": {"300 K": [-628, -429, -229, -22], "600 K": [-669, -470, -271, -66], "900 K": [-698, -500, -301, -103]}, "third": {"300 K": [-643, -445, -246, -49], "600 K": [-690, -492, -292, -90], "900 K": [-734, -539, -342, -161]}}, "conductivity_over_relaxation_time_1e18_per_ohm_m_s": {"300 K": [0.011, 0.11, 1.1, 10], "600 K": [0.01, 0.1, 0.99, 9.4], "900 K": [0.0092, 0.092, 0.91, 8.6]}, "conductivity_over_relaxation_time_by_axis_1e18_per_ohm_m_s": {"best conducting": {"300 K": [0.03, 0.3, 3.0, 30], "600 K": [0.029, 0.29, 2.9, 28], "900 K": [0.027, 0.27, 2.7, 25]}, "second": {"300 K": [0.0018, 0.018, 0.17, 0.77], "600 K": [0.00097, 0.0097, 0.092, 0.58], "900 K": [0.00069, 0.0069, 0.067, 0.48]}, "third": {"300 K": [0.0001, 0.001, 0.0097, 0.056], "600 K": [6.5e-05, 0.00064, 0.0062, 0.046], "900 K": [5.2e-05, 0.00052, 0.0051, 0.042]}}, "undoped_seebeck_coefficient_microvolt_per_K": {"900 K": -1012}, "undoped_seebeck_coefficient_with_scattering_by_density_of_states_microvolt_per_K": {"900 K": -1133}, "undoped_seebeck_coefficient_by_axis_microvolt_per_K": {"best conducting": {"900 K": -1088}, "second": {"900 K": 267}, "third": {"900 K": 82}}, "undoped_conductivity_over_relaxation_time_1e18_per_ohm_m_s": {"900 K": 0.0001}, "undoped_conductivity_over_relaxation_time_by_axis_1e18_per_ohm_m_s": {"best conducting": {"900 K": 0.00028}, "second": {"900 K": 1e-05}, "third": {"900 K": 7.6e-06}}, "undoped_carriers_of_each_sign_per_cm3": {"900 K": 1e+16}, "fermi_level_above_the_conduction_band_bottom_eV": {"300 K": [-0.16, -0.1, -0.04, 0.05], "600 K": [-0.35, -0.23, -0.11, 0.04], "900 K": [-0.55, -0.37, -0.19, 0.02]}, "conductivity_mass_in_electron_masses": {"300 K": [2.6, 2.6, 2.6, 2.8], "600 K": [2.8, 2.8, 2.8, 3.0], "900 K": [3.1, 3.1, 3.1, 3.3]}, "seebeck_mass_in_electron_masses": {"300 K": [5.0, 4.9, 4.8, 3.3], "600 K": [3.1, 3.1, 3.1, 2.3], "900 K": [2.3, 2.3, 2.3, 1.7]}, "highest_power_factor_over_relaxation_time_1e10_W_per_m_K2_s": {"300 K": 13, "600 K": 17, "900 K": 18}, "doping_at_that_power_factor_per_cm3": {"300 K": 4e+20, "600 K": 5e+20, "900 K": 5e+20}, "seebeck_coefficient_at_that_power_factor_microvolt_per_K": {"300 K": -186, "600 K": -188, "900 K": -194}, "gap_of_these_bands_eV": 1.89}, "ground_state": {"method": "r²SCAN+rVV10", "program": "dft", "energy_above_hull_meV_per_atom": 0, "magnetic_order": "none"}, "notes_on_the_results": {"notes": ["The bands have a gap of 1.89 eV, against a gap of 1.96 eV without spin–orbit coupling.", "Within 0.3 eV of their bottom, the conduction bands have minima at a point near k = (0.01, 0.49, 0.48) (2 valleys). Here k is in the reciprocal axes of the conventional cell. Valleys with a barrier of under 15 meV between them count as one. Where two bands cross, the interpolation can make the crossing look like a valley.", "The sums count the calculated bands' states within 1.2 eV of the band edges, with BoltzTraP2's limit on the Fermi function's argument (fd._FD_XMAX) set to 60. For the second set, our script finds the mean squared velocity at each energy in bins of 0.005 meV, on up to eight randomly shifted k-meshes.", "BoltzTraP2 interpolated the bands from 579 k-points that symmetry leaves distinct, and misses further points near the edges by about 1 meV. The crystal's lattice planes lie up to 9.1 Å apart, so each k-point near a band edge was put on a line of 16 across the zone, at right angles to those planes. As a check, the sums were repeated with lines of half as many, and with a Fourier series that is smoother from one line to the next, each time with other random shifts. That changes the given tables of Seebeck coefficients and conductivities by 3% or less, with a coefficient's size taken as at least 86 μV/K and at most 500.", "The undoped values hang on the gap, and the coefficient above all on the assumption that electrons and holes have the same relaxation time. At 900 K they hold only for a perfect crystal, since a real one's defects can outnumber so few carriers. At 300 and 600 K so few carriers cross the gap that they aren't given.", "The values without an axis are for grains of all orientations side by side. In so low a symmetry the axes are the conductivity's principal ones, which are found anew at each doping and temperature. It can conduct under 5% as well along the second and along the third as it does at best, so the coefficient there is of little use."]}, "run_times": {"this_property": ["r²SCAN single point, 2 runs (13 atoms): 17 s (30 k-points) and 27 s (120 k-points) on 4 vCPUs.", "r²SCAN single point with band energies, 2 runs (13 atoms, 30 k-points): 8 s (bands at 53 k-points) and 13 s (bands at 77 k-points) on 16 vCPUs (AMD EPYC).", "r²SCAN single point with band energies (13 atoms, 30 k-points, bands at 15 k-points): 22 s on 4 vCPUs (AMD EPYC).", "r²SCAN+SOC single point with band energies, 2 runs (13 atoms, 30 k-points): 22 s (bands at 39 k-points) and 43 s (bands at 103 k-points) on 16 vCPUs (AMD EPYC).", "r²SCAN+SOC single point with band energies, 2 runs (13 atoms, 30 k-points): 87 s (bands at 238 k-points) and 6.1 min (bands at 237 k-points) on 16 vCPUs (Intel Xeon).", "BoltzTraP2, band interpolation and Boltzmann transport, 3 runs (13 atoms, 9 bands): from 9 s (295 irreducible k-points) to 13 s (579 irreducible k-points) on 4 vCPUs (Intel Xeon), summing to 33 s.", "BoltzTraP2, band interpolation and search for valleys (13 atoms, 9 bands, 110 irreducible k-points): 2 s on 4 vCPUs (Intel Xeon).", "Together these used 2.5 vCPU-hours."]}}